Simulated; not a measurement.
{"step": "CH3NHC* → CH3NC* + H*", "face": "CoAl(110)", "about": "Part of a network of reactions for the thermal atomic layer deposition of CoAl on itself. The slab was cut from the crystal at rev-vdW-DF2's lattice (a = 2.839 Å), and is 6.2 Å thick, with its lowest 50% of atoms held and Al and Co outermost. It's the face that NiAl and RhAl have lowest in rev-vdW-DF2, and its surface energy is 5% above that of CoAl's own lowest, (210), at the middle of the film's range of chemical potentials. In rev-vdW-DF2's tests of this slab with Cl, CO and an adatom, a finer k-mesh than the energies' moved an energy of adsorption by up to 0.02 eV (0.8%), a wider cell (where the site was the same) by 0.006 eV (0.3%), and more held layers by 0.04 eV (1.9%), where the percentages are of those energies' mean size. The clean slab has no moment in rev-vdW-DF2, but r²SCAN+rVV10 has a magnetic state that is 41 meV an atom lower, which isn't used.", "method": "Plane-wave PAW DFT in our DFT code. rev-vdW-DF2 made the structures and vibrations, from starts that learned potentials proposed, and r²SCAN+rVV10, optB88-vdW and RPBE are single points on those structures. optB88-vdW is close kin to rev-vdW-DF2, so their agreement shows little, and RPBE has no dispersion, so it binds large fragments too weakly. A star marks what is adsorbed. Each fragment is alone in its cell on a clean face, where a film that grows is crowded and rough. Energies are electronic, with no zero-point energy unless they say so. The slab is Al32Co32, with its lowest 32 atoms held, in a cell of 0.91 nm² by 25 Å, with a dipole correction. Its k-mesh is 2×2 shifted for structures and 3×3 shifted for energies, which are extrapolated from a Gaussian smearing of 0.2 eV. Each energy had a search for lower electronic states. rev-vdW-DF2's also tested for a magnet, and the other methods have spin only where it found one. Wavenumbers are with the slab held still, so by the reduced mass the stretch of a bond to one of its atoms is too low, by up to about half where that atom is much the lighter. Reactants and products are each at their lowest found, and apart, from runs that aren't among those timed here. Atoms count as bonded within 1.22 times the sum of their covalent radii plus 0.1 Å, and hollows of different stacking aren't told apart.", "search": "The learned potential PET-MAD began 18 scans and 40 guesses with the bonds half made, and refined the lowest, which it also tried at 24 other places. Another learned potential climbed from 32 copies of the lowest tops. DFT tried 1 of the lowest paths, and a lower one may exist. Moves between sites and conformers are taken to be faster than the step. One calculator jumped between all these structures, which is the likely cause of any warning on its trajectory's energy.", "known_errors": ["Against 15 barriers of small molecules on Ru, Rh, Ir and NiAl, derived from measurements (three are those of functionals that match molecular beams, one of them RPBE), the mean absolute error was 0.41 eV (46% of the mean size) in rev-vdW-DF2, 0.50 (55%) in r²SCAN+rVV10, 0.35 (39%) in optB88-vdW and 0.16 (18%) in RPBE. On average rev-vdW-DF2 put the 7 from the gas 0.56 eV (77%) too low, the 5 splittings on the surface 0.29 eV (31%) too low and the 3 recombinations 0.28 eV (22%) too high. In rev-vdW-DF2, 29 differences between them of over 0.2 eV (0.87 on average) were 58% off, and 86% had the right sign. So rev-vdW-DF2 missed our pass mark (0.2 eV and 25%, with differences under 50% off and 85% right in sign). RPBE met it. Trends between faces are barely tested. No measured case had a halogen, a precursor or a large ligand, or was on Mo or a silicide.", "A random 162 steps were searched again on PET-MAD alone, about three times as hard and from another seed. In rev-vdW-DF2 its top was over 0.1 eV lower (about 14% of a typical barrier) in 24, and that much higher in 11. Only 10 of the lower ones were converged saddles that lead to the products, and those were at most 0.5 eV lower.", "As a test of the program alone, VASP made r²SCAN+rVV10 single points on the same structures for 1099 steps of smaller fragments without spin. Its barriers differed from our DFT code's by a mean 0.004 eV (0.6% of their mean size), and by at most 0.03."], "outcome": "The top is a saddle that was converged on DFT's forces, with a negative curvature along its mode. DFT relaxations from its two sides gave the structures before and after it. Those could stop at 0.05 eV/Å, so either may be a shelf and no true minimum.", "top_above_the_reactants_eV": {"rev-vdW-DF2": 1.36, "r²SCAN+rVV10": 1.34, "optB88-vdW": 1.4, "RPBE": 1.5, "range": "0.16 eV, 11% of their mean size (0.06 eV without RPBE)"}, "reaction_energy_eV": {"rev-vdW-DF2": -0.1, "r²SCAN+rVV10": -0.21, "optB88-vdW": -0.07, "RPBE": 0.03, "range": "0.24 eV, 234% of their mean size (0.14 eV without RPBE)", "signs": "too near zero to tell"}, "rates": {"about": "By transition-state theory, at kT/h over the highest in free energy of the top and the two sides, with no tunnelling, diffusion or count of equivalent paths. Where two fragments meet, a constant is per site, and is to be multiplied by both coverages. The adsorbate's atoms vibrate harmonically on a rigid slab, with imaginary modes and those under 50 cm⁻¹ raised to that, which understates the entropy of what is loosely bound.", "°C": [200, 300, 400], "forward": {"rev-vdW-DF2_zero_point_change_to_the_top_eV": -0.2, "rev-vdW-DF2_prefactor_over_the_top_at_300_°C_per_s": "3.9e+12", "log10_rate_constant_per_s": {"rev-vdW-DF2": [0.2, 2.4, 4.0], "r²SCAN+rVV10": [0.3, 2.5, 4.1], "optB88-vdW": [-0.3, 2.0, 3.6], "RPBE": [-1.3, 1.2, 2.9], "range": [1.6, 1.3, 1.2], "range_without_RPBE": [0.6, 0.5, 0.5]}}, "backward": {"rev-vdW-DF2_zero_point_change_to_the_top_eV": -0.03, "rev-vdW-DF2_prefactor_over_the_top_at_300_°C_per_s": "2.9e+12", "log10_rate_constant_per_s": {"rev-vdW-DF2": [-2.8, -0.1, 1.8], "r²SCAN+rVV10": [-3.8, -0.9, 1.1], "optB88-vdW": [-2.9, -0.2, 1.7], "RPBE": [-2.9, -0.2, 1.7], "range": [1.0, 0.8, 0.7], "range_without_RPBE": [1.0, 0.8, 0.7]}}}, "in_rev-vdW-DF2": {"apart": {"CH3NHC*": "C to 2 Al and 2 Co", "CH3NC*": "C to 2 Al and 2 Co; N to 1 Co", "H*": "H to 2 Co"}, "along_the_path": {"before": {"eV_against_the_top_on_the_structures_mesh": -1.4, "parting_N2–H3_Å": 1.02, "bonded": "C to 2 Al and 2 Co"}, "top": {"eV_against_the_top_on_the_structures_mesh": 0.0, "parting_N2–H3_Å": 1.39, "bonded": "C to 2 Al and 2 Co; N to 1 Co; H to 1 Co"}, "after": {"eV_against_the_top_on_the_structures_mesh": -1.16, "parting_N2–H3_Å": 2.54, "bonded": "C to 1 Al and 2 Co; N to 1 Co; H to 1 Al and 2 Co"}}, "at_the_top": {"bonds_to_the_slab_Å": {"C1–Co(s)": [1.75, 2.03], "C1–Al(s)": [2.46, 2.51], "N2–Co(s)": [2.22], "H3–Co(s)": [1.64]}, "own_bonds_Å": {"C1–N2": 1.3, "N2–C4": 1.47, "C4–H5": 1.1, "C4–H6": 1.1, "C4–H7": 1.1}, "bader_charge_e": -0.72, "bader_charges_e": {"C1": -0.1, "N2": -1.12, "H3": 0.06, "C4": 0.32, "H5": 0.05, "H6": 0.03, "H7": 0.04}, "work_function_eV": {"clean": 5.0, "with_it": 4.22}, "d_band_centre_of_the_bonded_atoms_when_clean_eV": -0.72, "largest_move_of_a_slab_atom_Å": 0.16, "wavenumbers_cm-1": "1197i 82 108 115 185 260 335 356 552 595 940 1067 1111 1362 1422 1434 1504 1527 2914 3004 3041", "structure_Å": "C1 0.00 0.00 1.21; N2 -0.62 -0.75 2.08; H3 -1.59 -1.48 1.42; C4 0.03 -1.50 3.15; H5 0.28 -0.80 3.96; H6 0.95 -2.00 2.80; H7 -0.67 -2.26 3.53; Al(s) -1.78 1.10 -0.07; Al(s) 1.68 -1.34 -0.08; Co(s) 0.69 0.93 -0.10; Co(s) -0.89 -1.32 -0.05"}}, "run_times": ["a search for a fragment's poses with the learned potential PET-MAD (71 atoms): 420 s on 16 vCPUs (AMD EPYC).", "a search for a step's saddles with the learned potential PET-MAD (71 atoms): 553 s on 16 vCPUs (AMD EPYC).", "rev-vdW-DF2 search for a saddle and its ends in our DFT code, with the learned potential PET-MAD choosing the steps (71 atoms): 404 s on 16 vCPUs (AMD EPYC).", "rev-vdW-DF2 relaxation of a slab in our DFT code (64 atoms): 17 s on 16 vCPUs (AMD EPYC).", "rev-vdW-DF2 single point on a slab in our DFT code, with a search for lower electronic states, 3 runs (64 to 71 atoms): 11 to 424 s each on 16 vCPUs (AMD EPYC).", "r²SCAN+rVV10 single point on a slab in our DFT code, with a search for lower electronic states, 2 runs (64 to 71 atoms): 66 to 98 s each on 16 vCPUs (AMD EPYC).", "optB88-vdW single point on a slab in our DFT code, with a search for lower electronic states, 2 runs (64 to 71 atoms): 23 to 32 s each on 16 vCPUs (AMD EPYC).", "RPBE single point on a slab in our DFT code, with a search for lower electronic states, 2 runs (64 to 71 atoms): 18 to 31 s each on 16 vCPUs (AMD EPYC).", "searches for saddles and their ends with a learned potential, and not DFT (71 atoms): 20 s on one shared H100.", "rev-vdW-DF2 force constants of an adsorbate by finite differences in our DFT code, 2 runs (71 atoms): 227 to 321 s each on 16 vCPUs (AMD EPYC)."]}